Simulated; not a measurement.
{"formula": "Ir6ZnGa5", "space_group": "Immm", "property": "Mössbauer parameters", "of": {"nucleus": "193Ir"}, "method": {"name": "r²SCAN", "program": "our DFT code", "known_error": "These runs use's own PAW data, which differ from the ground state's."}, "notes": ["Spin–orbit coupling is left out, which can move the gradients at and beside Ir. In our tests it moved some heavy elements' by next to nothing, and Bi's in Bi₂Se₃ by over half."], "caution": "Some of these results are doubtful; see the notes after them.", "structure": {"cell": {"a": 4.266, "b": 6.04, "c": 12.801}, "sites": [["Ir", "4g", 0, 0.2543, 0], ["Ir", "8l", 0, 0.248, 0.3316], ["Zn", "2b", 0, 0.5, 0.5], ["Ga", "2c", 0.5, 0.5, 0], ["Ga", "4i", 0, 0, 0.1632], ["Ga", "4j", 0.5, 0, 0.3329]], "relaxed_in": "r²SCAN", "starting_structure": "a calculated one from the Alexandria database"}, "values": {"sites": {"Ir1": {"isomer_shift_mm_per_s": -1.25, "quadrupole_splitting_mm_per_s": 0.35, "Vzz_1e21_V_per_m2": 2.2, "asymmetry": 0.38, "Vzz_axis": "along c"}, "Ir2": {"isomer_shift_mm_per_s": -1.24, "quadrupole_splitting_mm_per_s": -0.27, "Vzz_1e21_V_per_m2": -1.69, "asymmetry": 0.43, "Vzz_axis": "along its bonds to Ga and Zn"}}, "mean_isomer_shift_mm_per_s": -1.24}, "ground_state": {"method": "r²SCAN", "program": "our DFT code", "energy_above_hull_meV_per_atom": 0, "magnetic_order": "none"}, "repeats": [{"of": "a Mössbauer calculation", "report": ["Mössbauer parameters of ¹⁹³Ir, by VASP in r²SCAN, for the crystal at rest and without moments. Every atom is held where it was in our DFT code's calculation of the quadrupole splitting.", "Ir1: quadrupole splitting +0.22 mm/s, from Vzz = +1.44 along c and η = 0.22 (a coarser mesh of k-points changes it by 0.03 mm/s).", "Ir2: quadrupole splitting −0.17 mm/s, from Vzz = −0.96 at 53° to its shortest bond (to Ga) and η = 0.96 (a coarser mesh of k-points changes it by 0.03 mm/s).", "Vzz is in 10²¹ V/m², and the splitting is for Q = +751 mb.", "Spin–orbit coupling is left out, which can move the gradients at and beside Ir.", "By ABINIT in r²SCAN, with every atom held where it was in our DFT code's calculation, the isomer shift of ¹⁹³Ir is −1.16 mm/s at Ir1 and −1.15 mm/s at Ir2, with a mean of −1.15. ABINIT freezes the core electrons, so it has a straight-line calibration of its own, which misses 7 measured sites by 0.18 mm/s on average.", "ABINIT's shift is for our DFT code's structure, and comes from a line of its own, fitted to nearly the same measured crystals. The number of sites follows from the structure, which the repeat holds, so it isn't checked.", "In our repeats of about 150 crystals, VASP's gradients of over 10²¹ V/m² at Os to Hg differed in size from those of our DFT code by a median 19%, and were the larger four times in five."]}], "notes_on_the_results": {"notes": ["The parameters are for atoms at rest. Velocities are for the γ ray of 73 keV. The splitting has the sign of eQVzz, for the ground level's tabulated quadrupole moment Q of +751 mb (Stone, IAEA, INDC(NDS)-0833, 2021). A site's number counts its element's sites in the structure's order.", "At Ir1, a coarser mesh of k-points changes the quadrupole splitting by 0.03 mm/s.", "At Ir2, a coarser mesh of k-points changes the quadrupole splitting by 0.03 mm/s.", "By Löwdin's projections in our DFT code, Ir1's d orbitals hold 8.22 electrons, and dxy + dx²−y² − (dxz + dyz)/2 − dz² is +0.06, with z along the axis of Vzz; Ir2's d orbitals hold 8.18 electrons, and dxy + dx²−y² − (dxz + dyz)/2 − dz² is −0.05, with z along the axis of Vzz. These counts move charge from anions to cations, so they compare only between sites with like neighbours, and to about 0.03 electron. A positive imbalance makes Vzz more positive, but uneven p orbitals, which aren't counted, often outweigh it.", "The isomer shift is against Ir metal, from the density at the nucleus by a straight line that is fitted to the measured shifts of 7 sites. So few sites make the known error itself unsure, and five of them are complex ions, which we calculated in salts of our own choice.", "The remaining notes are on the crystal's structure and ground state.", "Spin–orbit coupling takes the ground state's density of states at the Fermi level from 0.15 to 0.12 per eV per atom."]}, "run_times": {"this_property": ["Our DFT code, r²SCAN single point with electric field gradients (12 atoms, 1,125 k-points): 1.9 min on 4 vCPUs (Intel Xeon).", "Our DFT code, r²SCAN single point with electric field gradients on a coarser k-mesh as a check (12 atoms, 540 k-points): 34 s on 4 vCPUs (Intel Xeon).", "Our DFT code, r²SCAN single point (12 atoms, 540 k-points): 47 s on 4 vCPUs (AMD EPYC).", "Together these used 13 vCPU-minutes."]}}